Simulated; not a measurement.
{"formula": "Rb2NaCu2F7", "space_group": "I4/mmm", "property": "band gap", "method": {"name": "HSE06, without phonons or spin–orbit coupling", "program": "dft", "known_error": "In our tests on 44 magnetic insulators of 3d metals, HSE06 missed the measured gap, mostly an edge of absorption, by 0.7 eV on average, and was usually too wide."}, "notes": ["Excitations within a partly filled d shell can absorb light far below this gap.", "Coordinates of k are in the reciprocal axes of the conventional cell.", "The remaining notes are on the crystal's structure and ground state.", "Without a U, r²SCAN can turn an insulating oxide or halide with moments into a metal.", "r²SCAN can give a metal moments that are too large, or that the real one lacks, and can choose the wrong order."], "caution": "The crystal's structure or ground state is in some doubt; see the notes after the results.", "values": {"band_gap_eV": 2.71, "gap_type": "indirect", "valence_top_at": "zone-boundary point k = (0.5, 0.5, 0)", "conduction_bottom_at": "Γ", "least_direct_gap_eV": 3.66, "least_direct_gap_at": "zone-boundary point k = (0.5, 0.5, 0.5)", "sizes_of_the_largest_moments_within_atomic_spheres_μB": {"Cu": 0.83}}, "structure": {"cell": {"a": 4.093, "c": 20.943}, "sites": [["Rb", "4e", 0, 0, 0.1805], ["Na", "2a", 0, 0, 0], ["Cu", "4e", 0, 0, 0.4094], ["F", "2b", 0, 0, 0.5], ["F", "4e", 0, 0, 0.3167], ["F", "8g", 0, 0.5, 0.0861]], "relaxed_in": "r²SCAN", "starting_structure": "a calculated one from the Alexandria database"}, "ground_state": {"method": "r²SCAN", "program": "dft", "energy_above_hull_meV_per_atom": 73, "band_gap_eV": 0.0, "magnetic_order": "antiferromagnetic"}, "notes_on_the_results": {"notes": ["The structure was relaxed as a metal's, since r²SCAN leaves it no gap.", "The remaining notes are on the crystal's structure and ground state.", "The Cu ions lie on a symmetry axis and, by a rough count from the net moment, may have their d level partly filled, and no run started from a Jahn–Teller distortion that alternates from ion to ion. So r²SCAN could have missed a gap that needs such a distortion, or an order of the orbitals or charges."]}, "run_times": {"this_property": ["HSE06 single point with band energies (12 atoms, 147 k-points, bands at 3 k-points, spin-polarised): 2.3 min on 16 vCPUs (Intel Xeon)."]}}